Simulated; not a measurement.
{"formula": "CaCu2O4", "space_group": "I4_1/a", "property": "Bader charges", "method": {"name": "r²SCAN, with Bader's analysis of the density", "program": "our DFT code", "known_error": "In our tests on over 100 crystals, our DFT code's and VASP's mean charges of an element differed by 0.01 e in the median, and by about 0.3 e at most, in perchlorates, where our DFT code's match a calculation with all the electrons."}, "notes": ["A Bader charge is not an oxidation state: in a salt it's usually smaller, and in an alloy it also counts how the atoms share the space.", "Our own script averages the atoms' charges, and gives any maximum of the density on a bond between two like atoms of a non-metal or metalloid to those atoms.", "The remaining notes are on the crystal's structure and ground state.", "In our tests on oxides and fluorides of Cu or Ag that is beyond divalent, the gap in r²SCAN was typically 45 to 65% narrower than HSE06's, which may itself be too wide."], "caution": "The crystal's structure or ground state is in some doubt; see the notes after the results.", "structure": {"origin_choice": 2, "cell": {"a": 5.705, "c": 9.392}, "sites": [["Ca", "4a", 0, 0.25, 0.125], ["Cu", "8d", 0, 0, 0.5], ["O", "16f", 0.1423, 0.0247, 0.3257]], "relaxed_in": "r²SCAN", "starting_structure": "a calculated one from the Materials Project"}, "values": {"mean_charges_e": {"Ca": 1.62, "Cu": 1.27, "O": -1.04}, "mean_basin_volumes_Å3": {"Ca": 11.2, "Cu": 8.9, "O": 11.8}}, "ground_state": {"method": "r²SCAN", "program": "our DFT code", "energy_above_hull_meV_per_atom": 0, "magnetic_order": "none"}, "notes_on_the_results": {"notes": ["The remaining notes are on the crystal's structure and ground state.", "Learned potentials relaxed some other structures of this formula and put them higher, and DFT didn't calculate them, so one may still be lower."]}, "run_times": {"this_property": ["Our DFT code, r²SCAN single point with Bader charges (14 atoms, 245 k-points): 18 s on 4 vCPUs (Intel Xeon)."]}}